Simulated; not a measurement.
{"formula": "Mn2(SO4)3", "space_group": "R-3", "property": "band gap and magnetic moments under pressure", "method": {"name": "r²SCAN+U (U = 1.7 eV on Mn), from cells of slightly less and more volume with the shape and atoms relaxed, at 0 K", "program": "dft", "known_error": "In our tests of r²SCAN on nine mostly stiff crystals without moments, the gap's dE/d ln V was on average 1.0 eV from the measured one and its dE/dP 7 meV per GPa, though a soft crystal's error per GPa can be many times that, and those tests say nothing of a magnet's slopes."}, "notes": ["The remaining notes are on the crystal's structure and ground state.", "In our tests on oxides of divalent Mn or Ni, the gap in r²SCAN with a U was mostly too narrow, by up to 1.8 eV.", "r²SCAN+U can choose the wrong magnetic order, or give one to a crystal that really has none."], "caution": "Some of these results are doubtful; see the notes after them.", "values": {"gap_slope_with_pressure_meV_per_GPa": 0.9, "gap_slope_with_log_volume_eV": -0.04, "least_direct_gap_slope_with_log_volume_eV": 0.0, "log_moment_slope_with_log_volume": 0.3, "hydrostatic_bulk_modulus_GPa": 44.0}, "structure": {"cell": {"a": 8.08, "c": 23.14}, "sites": [["Mn", "6c", 0, 0, 0.1441], ["Mn", "6c", 0, 0, 0.3409], ["S", "18f", 0.0157, 0.303, 0.2535], ["O", "18f", 0.0481, 0.2323, 0.1995], ["O", "18f", 0.052, 0.8255, 0.0853], ["O", "18f", 0.0848, 0.8605, 0.7036], ["O", "18f", 0.0971, 0.8745, 0.3899]], "relaxed_in": "r²SCAN+U (U = 1.7 eV on Mn)", "starting_structure": "a calculated one from the Alexandria database"}, "ground_state": {"method": "r²SCAN+U", "program": "dft", "energy_above_hull_meV_per_atom": 14, "band_gap_eV": 0.9, "magnetic_order": "antiferromagnetic"}, "notes_on_the_results": {"notes": ["With 2% less and more volume (steps of 0.02 in ln V), and the shape and atoms relaxed, in the same magnetic order, the pressure changes by +0.91 and −0.84 GPa, which is a bulk modulus of 44.0 GPa. Each 1% of volume changes a by 0.34% and c by 0.31%.", "The r²SCAN+U gap changes by +1 meV when squeezed and by 0 meV when stretched, so dE/d ln V is −0.04 eV and dE/dP is 0.9 meV per GPa.", "The least direct gap changes by 0 meV when squeezed and by 0 meV when stretched, so its dE/d ln V is 0.00 eV and its dE/dP is 0.0 meV per GPa.", "The integral of the spin density's size, which is 0.50 μB per atom, changes by −0.56% when squeezed and by +0.62% when stretched, so d ln m/d ln V is 0.30.", "A slope of under 1 eV in the volume is within the method's error, so even its sign is unsure.", "The remaining notes are on the crystal's structure and ground state.", "The crystal lies 14 meV per atom above another structure of this formula, one from the Materials Project in space group P2_1/c."]}, "run_times": {"this_property": ["r²SCAN+U relaxation in a fixed cell, 7 runs (34 atoms, 98 k-points, spin-polarised): from 40 s (2 steps) to 2.5 min (8 steps) on 16 vCPUs (AMD EPYC), summing to 8.7 min.", "r²SCAN+U single point with band energies, 3 runs (34 atoms, 98 k-points, spin-polarised): from 36 s (bands at 18 k-points) to 43 s (bands at 34 k-points) on 16 vCPUs (AMD EPYC), summing to 2.0 min.", "Together these used 2.9 vCPU-hours."]}}